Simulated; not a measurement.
{"formula": "BaSeS2", "space_group": "P-42_1m", "property": "lattice thermal conductivity", "of": {"temperature_K": 300}, "method": {"name": "the phonons' Boltzmann equation with three-phonon, four-phonon and isotope scattering, and wave-like tunnelling between branches, on forces from r²SCAN+rVV10", "program": "The DFT code, phono3py 4.13 and FourPhonon 1.3, with our own scripts for the force constants", "known_error": "In our test of r²SCAN near 300 K on 44 crystals that are bonded in three dimensions, it lay typically 13% above single crystals' measured values and 50% above polycrystals', and one in ten was off by a factor of 2."}, "notes": ["The crystal is taken as perfectly ordered, and any mixing of its elements on one kind of site, as in a solid solution, would usually lower the conductivity, and greatly if their masses differ widely.", "The conductivity is a mean over directions, for the perfect lattice as it is at 0 K, whether or not that survives to this temperature.", "The force constants were fitted to the forces in 140 randomly displaced supercells, with Born charges found by perturbation theory with r²SCAN.", "The strongest bonds set the cubic forces' share, which says little of a loosely held atom.", "The carriers' medians are weighted by the heat that each mode carries, and that of the free path needn't be the product of the other two. These medians follow whichever modes still carry the heat, so more scattering can raise them.", "Branches are counted from the lowest at each wavevector.", "The phonons' mesh has 1,377 wavevectors, and a listed mode's share of the heat is that of all its equivalent wavevectors together. The modes nearest Γ also stand for the longer waves that the mesh misses, so their shares, and those of the lowest frequencies, depend on the mesh.", "Tunnelling between branches is in the conductivity, and is left out of the shares of the heat and of the medians.", "Wavevectors q are in the reciprocal axes of the conventional cell.", "The remaining notes are on the crystal's structure and ground state.", "The gap in r²SCAN+rVV10 is typically 20 to 30% too narrow, by our tests."], "structure": {"cell": {"a": 7.051, "c": 4.088}, "sites": [["Ba", "2a", 0, 0, 0], ["Se", "2c", 0, 0.5, 0.1783], ["S", "4e", 0.1855, 0.6855, 0.4838]], "relaxed_in": "r²SCAN+rVV10", "starting_structure": "a calculated one from the Open Quantum Materials Database"}, "values": {"conductivity_W_per_m_K": 2.2, "conductivity_by_axis_W_per_m_K": {"a": 2.2, "b": 2.2, "c": 2.1}, "isotopically_pure_conductivity_W_per_m_K": 2.2, "conductivity_in_100_nm_grains_W_per_m_K": 1.4, "frequency_below_which_heat_is_carried_in_100_nm_grains_cm-1": {"50%": 52, "90%": 95}, "percent_of_heat_by_the_lowest_three_branches_in_100_nm_grains": 69, "lattice_thermal_diffusivity_mm2_per_s": 1.4, "isochoric_heat_capacity_MJ_per_m3_K": 1.52, "heat_carriers": {"median_free_path_nm": 30, "median_speed_km_per_s": 2.2, "median_lifetime_ps": 11, "percent_of_heat_capacity_that_carries_half_the_heat": 0.68}, "frequency_below_which_heat_is_carried_cm-1": {"50%": 42, "90%": 85}, "percent_of_heat_by_frequency_cm-1": {"0 to 20": 21, "20 to 30": 16, "30 to 40": 10, "40 to 50": 15, "50 to 60": 10, "60 to 70": 10, "70 to 80": 6, "80 to 90": 3, "90 to 100": 4, "over 100": 5}, "percent_of_heat_by_branch": {"1": 23, "2": 21, "3": 34, "4": 6, "5": 6, "6": 2, "7 to 24": 9}, "modes_that_carry_the_most_heat": [{"branch": 3, "at": "q = (1/9, 0, 0)", "equivalent_wavevectors": 4, "frequency_cm-1": 21, "speed_km_per_s": 3.9, "lifetime_ps": 93, "percent_of_heat": 7.8}, {"branch": 1, "at": "q = (1/9, 0, 1/17)", "equivalent_wavevectors": 8, "frequency_cm-1": 16, "speed_km_per_s": 2.2, "lifetime_ps": 120, "percent_of_heat": 5.1}, {"branch": 3, "at": "q = (0, 0, 1/17)", "equivalent_wavevectors": 2, "frequency_cm-1": 19, "speed_km_per_s": 3.9, "lifetime_ps": 110, "percent_of_heat": 3.9}, {"branch": 2, "at": "q = (1/9, 0, 0)", "equivalent_wavevectors": 4, "frequency_cm-1": 15, "speed_km_per_s": 2.8, "lifetime_ps": 73, "percent_of_heat": 3.2}, {"branch": 3, "at": "q = (1/9, 1/9, 0)", "equivalent_wavevectors": 4, "frequency_cm-1": 33, "speed_km_per_s": 4.3, "lifetime_ps": 25, "percent_of_heat": 2.1}, {"branch": 2, "at": "q = (1/9, 0, 1/17)", "equivalent_wavevectors": 8, "frequency_cm-1": 19, "speed_km_per_s": 2.6, "lifetime_ps": 30, "percent_of_heat": 1.9}, {"branch": 3, "at": "q = (1/9, 0, 1/17)", "equivalent_wavevectors": 8, "frequency_cm-1": 29, "speed_km_per_s": 3.9, "lifetime_ps": 14, "percent_of_heat": 1.9}, {"branch": 3, "at": "q = (2/9, 1/9, 0)", "equivalent_wavevectors": 8, "frequency_cm-1": 49, "speed_km_per_s": 3.9, "lifetime_ps": 17, "percent_of_heat": 1.8}], "heat_capacity_weighted_anharmonic_linewidth_percent_of_frequency": 2.6, "cubic_forces_at_classical_thermal_displacements_percent_of_harmonic": 21, "four_phonon_percent_of_heat_carrying_phonons_scattering": 6, "tunnelling_percent_of_conductivity": 4}, "ground_state": {"method": "r²SCAN+rVV10", "program": "dft", "energy_above_hull_meV_per_atom": 0, "magnetic_order": "none"}, "notes_on_the_results": {"notes": ["The conductivity would be 7% higher without four-phonon scattering, and 1% lower in the relaxation-time approximation.", "Our own correction for the longest sound waves, which phono3py's mesh samples poorly, gives 13% of the conductivity.", "The grains' walls are taken to scatter every phonon. The conductivity in grains includes 0.08 W/(m K) of tunnelling, which was calculated again with the walls' scattering added to the modes' widths.", "Tunnelling isn't calculated again for the mean values without four-phonon scattering and with one isotope of each element, but is held at 0.08 W/(m K).", "By the fitted force constants, the lowest optical mode at Γ is 73 cm⁻¹, moving the atoms mostly along c, with 99% of its kinetic energy on Ba; and the lowest mode of the waves that double the cell, at M, is 47 cm⁻¹, moving the atoms mostly perpendicular to c, with 88% of its kinetic energy on Ba and 12% on S. A mode can be low because its atoms are heavy, so these shares needn't show which atom is held most loosely.", "A separate calculation of its harmonic spectrum, by frozen waves, found no imaginary mode at its own wavevectors."]}, "run_times": {"this_property": ["Drawing of randomly displaced supercells: 1 s on 4 vCPUs (AMD EPYC).", "r²SCAN+rVV10 single point, 108 runs: from 6 s (32 atoms, 2×2×2 k-mesh) to 27 s (40 atoms, 3×3×3 k-mesh) on 16 vCPUs (AMD EPYC), summing to 18 min.", "r²SCAN+rVV10 single point, 36 runs: from 12 s (24 atoms, 2×2×2 k-mesh) to 19 s (40 atoms, 4 k-points) on 4 vCPUs (AMD EPYC), summing to 9.1 min.", "r²SCAN DFPT permittivity and Born charges with their ground state (8 atoms, 72 k-points, further k-points of its own for the field's response): 41 s on 4 vCPUs (AMD EPYC).", "phono3py and FourPhonon, phonon Boltzmann transport with three-phonon scattering and randomly sampled four-phonon processes, after a fit of force constants to given forces (8 atoms, 1,377 three-phonon q-points): 4.0 min on 16 vCPUs (AMD EPYC).", "Together these used 6.4 vCPU-hours."]}}